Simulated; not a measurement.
{"formula": "Cu2FeSiS4", "space_group": "I-42m", "property": "band gap", "method": {"name": "HSE06, without phonons or spin–orbit coupling", "program": "dft", "known_error": "In our tests on 44 magnetic insulators of 3d metals, HSE06 missed the measured gap, mostly an edge of absorption, by 0.7 eV on average, and was usually too wide."}, "notes": ["Whether the gap is direct is judged in the zone of the magnetic cell, which is twice as large as the crystal's primitive cell and folds its bands.", "HSE06 can open a false gap in a magnetic chalcogenide, pnictide or intermetallic compound of V, Cr, Fe, Co or Ni that is really a metal, or make a real gap far too wide: in one of our tests three times the measured one.", "The remaining notes are on the crystal's structure and ground state.", "r²SCAN can choose the wrong magnetic order, or give one to a crystal that really has none."], "structure": {"cell": {"a": 5.263, "c": 10.304}, "sites": [["Cu", "4d", 0, 0.5, 0.25], ["Fe", "2a", 0, 0, 0], ["Si", "2b", 0, 0, 0.5], ["S", "8i", 0.2349, 0.2349, 0.378]], "relaxed_in": "r²SCAN", "starting_structure": "a calculated one from the Alexandria database"}, "values": {"band_gap_eV": 2.48, "gap_type": "indirect", "least_direct_gap_eV": 2.63}, "ground_state": {"method": "r²SCAN", "program": "dft", "energy_above_hull_meV_per_atom": 0, "band_gap_eV": 0.86, "magnetic_order": "antiferromagnetic"}, "run_times": {"this_property": ["HSE06 single point with band energies (16 atoms, 30 k-points, bands at 7 k-points, spin-polarised): 85 s on 16 vCPUs (AMD EPYC)."]}}